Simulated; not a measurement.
{"material": "amorphous SiO₂/largely crystalline HfO₂ with an oxide layer of 50% Dy and 50% Li", "family": "dipole layers between amorphous silica and largely crystalline hafnia", "design": {"dopant": "Li", "codopant": "Dy", "share": 50}, "added_cations_1e14_per_cm2": {"Dy": 3.63, "Li": 3.63}, "method": "Learned potentials made this structure. NEP89 quenched the two films, and PET-MAD relaxed them, and then, with every mass set to 25 u, melted the middle of the stack at 5000 K, held it at 3200 K for 4.5 ps, cooled it to 1400 K in 9 ps and then to 100 K, and relaxed it. r²SCAN in our DFT code at 500 eV (PAW, Γ point, dipole correction) then relaxed it for up to 12 steps, towards 0.12 eV/Å. Atoms tagged 0 stayed where the potentials put them, and those tagged 2 moved as one body. The undoped stacks' and crystalline oxides' values were calculated beforehand in our DFT code, with the same PAW files. A threshold shift is the vacuum step of a blank, which is the same stack with a layer of HfO₂, less this stack's. The learned potential is poor for open 4f shells, so it melted Y in place of Dy, and only the DFT relaxation tells the two apart. There Dy is trivalent, with its 4f electrons held in the core, so their levels are left out of the gap.", "check_against_measurements": "This method missed its check: for six elements, differences between mean shifts were 0.32 V off, where 0.25 was allowed and predicting no change gives 0.44. That supports a large change's direction, and not its size. The other quantities are unchecked. Measured with Dy alone, in other stacks: about −0.25 V from a 1 nm cap, of which an unknown share reached the interface (Van Elshocht et al., Journal of Vacuum Science and Technology B 27, 209, 2009). No measured shift was compared for Li.", "limits": "There is no silicon channel, gate metal or fixed charge, and the layer was put at the interface by hand. The potentials have no explicit long-range electrostatics. PET-MAD's energies favour large dipoles more than r²SCAN's do, so it probably exaggerates differences between layers. The slab's free faces can set its gap. The melt's height is fixed by an assumed volume for each oxide, which the added thickness mostly repeats.", "note": "This is one small glass. Its step scatters from glass to glass by 0.6 to 1.2 V, depending on the layer, so only the mean of many is a prediction. A state's shares are as our DFT code divides it among the atoms, and another division would give other shares.", "caution": "Some of these results are doubtful; see the notes after them.", "zero_of_the_shifts": "The blank only adds HfO₂ to HfO₂, which should shift nothing, yet its vacuum step lies 0.26 ± 0.05 V from that of the stack with no layer, for an unknown cause. So the zero of these shifts is unsure by about that much, and those from the blank were mostly more negative than the measured ones.", "threshold_shift_of_all_cells_V": {"mean": -0.614, "standard_error": 0.071, "cells": 128, "mean_from_the_stack_with_no_layer": -0.349}, "r2SCAN": {"vacuum_step_hafnia_less_silica_eV": -1.768, "slab_gap_eV": 3.033, "highest_filled_state_shares": {"Si": 0.04, "O": 0.93, "Hf": 0.0, "Li": 0.02, "Dy": 0.0}, "lowest_empty_state_shares": {"Si": 0.0, "O": 0.39, "Hf": 0.6, "Li": 0.0, "Dy": 0.0}, "threshold_shift_V": 0.52, "largest_force_left_eV_per_angstrom": 0.084, "dopants": {"Dy": {"effective_coordination_number": 4.64, "oxygen_bond_angstrom": 2.219, "share_of_its_oxygens_on_Si": 0.56, "share_of_its_oxygens_on_Hf": 0.67}, "Li": {"effective_coordination_number": 3.21, "oxygen_bond_angstrom": 1.931, "share_of_its_oxygens_on_Si": 0.43, "share_of_its_oxygens_on_Hf": 0.79}}, "Si_O_Si_bridges": 40, "oxygens_on_one_Si": 16, "O_O_bonds": 0}, "structure_from_the_learned_potentials": {"cell_angstrom": [10.5, 10.5, 28.0], "elements": "Si O O O O O O Si O Si O O Si O Si Si O O O O O O O Si O Si Si Si O Si O O Si O Si O O O Si Si O O O O O O Si Si O O O O O O Si Si O O O O O Si Si O O O O Si O Si O Si Hf O O Hf O O Hf Hf Hf O O Hf O O Hf O O O O O O Hf Hf O O Hf O O O O O O O O Hf O O Hf O O Hf Hf O O Hf O O O O O O Hf O Hf O O O Hf O O O Hf Hf Hf Hf O O O O O Hf Hf Li Dy Dy Li O Dy O O Li O Dy O O O Li O", "tags": "1110101010101110100110010101011000111110100101100001110011010011010000012111122211122211212122121112111211122212212212112221211112122121212122221111111111111111", "positions_angstrom": [[8.5, 3.465, 11.269], [0.591, 0.355, 10.656], [2.384, 2.083, 14.129], [4.388, 4.452, 5.93], [2.681, 9.499, 11.358], [7.135, 4.186, 5.862], [9.381, 2.338, 10.533], [8.097, 5.47, 6.238], [7.534, 2.546, 12.21], [2.338, 1.19, 5.674], [6.121, 1.513, 9.67], [5.652, 2.505, 7.307], [5.403, 7.436, 9.484], [6.917, 6.774, 9.643], [7.107, 6.534, 13.331], [0.326, 8.301, 8.299], [8.02, 9.35, 11.392], [5.387, 7.601, 7.907], [7.51, 8.94, 6.84], [4.846, 0.449, 11.589], [3.346, 6.126, 12.892], [2.685, 3.723, 7.642], [7.8, 0.941, 7.431], [1.049, 2.802, 13.629], [9.202, 10.196, 5.285], [4.705, 1.831, 10.527], [0.176, 9.542, 5.616], [3.734, 0.531, 16.981], [9.549, 5.746, 5.537], [0.441, 1.962, 10.685], [8.545, 7.184, 12.77], [5.148, 8.707, 5.645], [6.307, 1.23, 8.079], [0.181, 9.492, 7.231], [1.184, 9.349, 10.728], [3.78, 7.462, 15.692], [9.553, 8.209, 9.199], [4.311, 6.639, 10.397], [7.325, 5.312, 8.96], [5.132, 10.328, 5.902], [7.467, 5.164, 14.081], [1.743, 5.409, 5.702], [5.978, 4.854, 8.143], [1.234, 4.426, 14.1], [0.517, 6.892, 7.509], [3.504, 1.825, 9.416], [4.516, 6.739, 12.034], [0.481, 6.482, 5.935], [0.49, 7.967, 5.149], [2.345, 2.781, 5.216], [3.814, 0.568, 5.356], [5.193, 8.96, 10.049], [1.569, 8.675, 9.307], [10.064, 2.256, 14.086], [2.765, 4.144, 6.072], [6.256, 7.944, 6.577], [7.723, 4.344, 10.17], [6.027, 6.172, 12.191], [8.501, 5.274, 7.813], [4.656, 2.951, 11.639], [6.557, 0.323, 5.239], [7.849, 10.387, 6.17], [4.273, 9.436, 11.326], [0.187, 8.503, 11.726], [1.267, 0.123, 5.044], [1.031, 2.604, 9.33], [5.297, 0.058, 7.527], [2.272, 2.344, 8.387], [1.971, 1.234, 7.257], [5.749, 4.013, 6.753], [7.004, 6.656, 5.958], [9.172, 8.706, 12.318], [10.007, 2.166, 22.52], [1.064, 7.195, 14.55], [9.512, 6.022, 18.155], [0.922, 5.467, 18.694], [6.874, 0.311, 19.234], [3.609, 3.915, 22.947], [2.167, 7.414, 21.425], [4.758, 5.663, 22.513], [6.132, 2.31, 18.741], [4.218, 4.577, 14.996], [7.137, 7.489, 19.248], [10.005, 5.665, 22.529], [6.007, 5.664, 20.928], [6.049, 0.413, 22.895], [1.266, 2.097, 18.71], [10.212, 0.822, 18.5], [8.857, 7.416, 22.956], [4.879, 3.881, 18.587], [8.861, 0.422, 22.955], [6.501, 8.76, 16.952], [8.858, 3.914, 22.951], [4.756, 9.161, 22.519], [5.342, 8.889, 15.251], [0.757, 9.159, 20.944], [3.9, 10.368, 15.524], [8.254, 3.252, 14.098], [6.395, 10.244, 14.385], [0.8, 3.917, 22.894], [6.336, 7.349, 14.469], [2.014, 5.944, 17.045], [7.655, 2.297, 17.396], [3.285, 9.162, 21.131], [9.157, 4.262, 15.665], [9.062, 7.316, 15.559], [0.504, 9.507, 18.822], [8.536, 2.166, 21.132], [0.801, 0.415, 22.894], [7.422, 7.416, 21.422], [3.99, 9.656, 17.977], [3.609, 7.413, 22.946], [10.008, 9.165, 22.531], [5.79, 5.558, 18.848], [8.535, 9.168, 21.144], [3.281, 5.664, 21.13], [2.704, 5.835, 14.778], [0.764, 2.164, 20.938], [2.081, 3.931, 19.347], [9.276, 9.643, 13.637], [0.755, 5.668, 20.942], [3.288, 2.162, 21.137], [6.05, 3.92, 22.894], [8.61, 4.107, 17.536], [3.61, 0.412, 22.95], [5.788, 9.063, 18.842], [2.0, 0.3, 19.419], [9.351, 8.997, 17.701], [10.428, 3.622, 18.17], [7.423, 0.416, 21.427], [1.68, 7.44, 19.221], [8.534, 5.667, 21.141], [6.049, 7.41, 22.89], [8.217, 7.393, 17.323], [7.42, 3.917, 21.422], [2.932, 7.734, 17.517], [4.756, 2.164, 22.526], [5.116, 1.35, 17.292], [6.01, 2.17, 20.943], [7.349, 4.023, 19.316], [0.799, 7.416, 22.903], [6.01, 9.16, 20.937], [2.171, 3.913, 21.421], [2.172, 0.412, 21.423], [8.47, 0.561, 18.048], [9.943, 5.798, 14.134], [4.387, 2.783, 13.836], [6.493, 1.245, 15.932], [6.543, 2.421, 14.568], [7.16, 0.417, 12.581], [9.244, 4.331, 12.422], [4.581, 7.213, 18.65], [5.94, 5.371, 15.432], [1.091, 2.663, 11.975], [0.018, 8.889, 15.349], [1.472, 9.093, 17.095], [2.487, 1.521, 17.232], [6.971, 5.615, 17.186], [7.986, 8.512, 9.714], [4.662, 8.365, 12.498]]}, "structure_after_r2SCAN": {"cell_angstrom": [10.5, 10.5, 28.0], "elements": "Si O O O O O O Si O Si O O Si O Si Si O O O O O O O Si O Si Si Si O Si O O Si O Si O O O Si Si O O O O O O Si Si O O O O O O Si Si O O O O O Si Si O O O O Si O Si O Si Hf O O Hf O O Hf Hf Hf O O Hf O O Hf O O O O O O Hf Hf O O Hf O O O O O O O O Hf O O Hf O O Hf Hf O O Hf O O O O O O Hf O Hf O O O Hf O O O Hf Hf Hf Hf O O O O O Hf Hf Li Dy Dy Li O Dy O O Li O Dy O O O Li O", "tags": "1110101010101110100110010101011000111110100101100001110011010011010000012111122211122211212122121112111211122212212212112221211112122121212122221111111111111111", "positions_angstrom": [[8.494, 3.328, 11.184], [0.615, 0.266, 10.59], [2.418, 1.858, 14.028], [4.388, 4.452, 5.93], [2.711, 9.43, 11.346], [7.135, 4.186, 5.862], [9.372, 2.204, 10.446], [8.097, 5.47, 6.238], [7.524, 2.396, 12.104], [2.338, 1.19, 5.674], [6.109, 1.481, 9.669], [5.652, 2.505, 7.307], [5.428, 7.419, 9.48], [6.941, 6.753, 9.632], [7.149, 6.35, 13.259], [0.326, 8.301, 8.299], [8.071, 9.26, 11.442], [5.387, 7.601, 7.907], [7.51, 8.94, 6.84], [4.864, 0.409, 11.624], [3.397, 6.029, 12.871], [2.685, 3.723, 7.642], [7.8, 0.941, 7.431], [1.089, 2.6, 13.548], [9.202, 10.196, 5.285], [4.701, 1.79, 10.52], [0.176, 9.542, 5.616], [3.749, 0.202, 16.887], [9.549, 5.746, 5.537], [0.438, 1.866, 10.613], [8.59, 7.019, 12.728], [5.148, 8.707, 5.645], [6.307, 1.23, 8.079], [0.181, 9.492, 7.231], [1.21, 9.266, 10.707], [3.826, 7.16, 15.682], [9.578, 8.246, 9.232], [4.315, 6.632, 10.374], [7.332, 5.288, 8.957], [5.132, 10.328, 5.902], [7.474, 4.946, 13.962], [1.743, 5.409, 5.702], [5.978, 4.854, 8.143], [1.279, 4.204, 14.052], [0.517, 6.892, 7.509], [3.49, 1.795, 9.422], [4.543, 6.672, 12.006], [0.481, 6.482, 5.935], [0.49, 7.967, 5.149], [2.345, 2.781, 5.216], [3.814, 0.568, 5.356], [5.258, 8.936, 10.085], [1.603, 8.605, 9.283], [10.092, 2.071, 13.984], [2.765, 4.144, 6.072], [6.256, 7.944, 6.577], [7.731, 4.273, 10.129], [6.054, 6.09, 12.11], [8.501, 5.274, 7.813], [4.644, 2.916, 11.622], [6.557, 0.323, 5.239], [7.849, 10.387, 6.17], [4.298, 9.384, 11.345], [0.241, 8.417, 11.73], [1.267, 0.123, 5.044], [1.009, 2.59, 9.295], [5.297, 0.058, 7.527], [2.272, 2.344, 8.387], [1.971, 1.234, 7.257], [5.749, 4.013, 6.753], [7.004, 6.656, 5.958], [9.221, 8.566, 12.331], [10.003, 1.799, 22.456], [1.098, 6.943, 14.529], [9.521, 5.674, 18.109], [0.931, 5.113, 18.617], [6.884, -0.039, 19.169], [3.605, 3.548, 22.882], [2.163, 7.046, 21.36], [4.754, 5.296, 22.448], [6.161, 1.953, 18.652], [4.268, 4.335, 14.897], [7.155, 7.126, 19.196], [10.001, 5.298, 22.464], [6.003, 5.297, 20.863], [6.045, 0.046, 22.83], [1.261, 1.746, 18.63], [10.224, 0.467, 18.433], [8.853, 7.049, 22.891], [4.904, 3.528, 18.537], [8.857, 0.055, 22.89], [6.539, 8.409, 16.915], [8.854, 3.547, 22.886], [4.752, 8.793, 22.454], [5.363, 8.622, 15.226], [0.753, 8.791, 20.879], [3.879, 10.062, 15.42], [8.29, 3.05, 13.996], [6.462, 9.982, 14.441], [0.796, 3.55, 22.828], [6.371, 7.118, 14.426], [2.03, 5.612, 16.981], [7.671, 1.971, 17.3], [3.281, 8.795, 21.066], [9.155, 4.028, 15.59], [9.089, 7.011, 15.516], [0.522, 9.155, 18.773], [8.532, 1.799, 21.066], [0.797, 0.048, 22.829], [7.418, 7.048, 21.357], [4.037, 9.324, 17.877], [3.605, 7.046, 22.881], [10.004, 8.797, 22.466], [5.809, 5.202, 18.784], [8.531, 8.8, 21.079], [3.277, 5.296, 21.065], [2.746, 5.596, 14.719], [0.76, 1.797, 20.873], [2.071, 3.572, 19.285], [9.329, 9.427, 13.696], [0.751, 5.301, 20.877], [3.284, 1.795, 21.072], [6.046, 3.553, 22.829], [8.628, 3.781, 17.455], [3.606, 0.044, 22.885], [5.805, 8.701, 18.781], [2.012, -0.048, 19.354], [9.375, 8.645, 17.662], [10.451, 3.279, 18.047], [7.419, 0.049, 21.362], [1.699, 7.075, 19.176], [8.53, 5.299, 21.076], [6.045, 7.043, 22.825], [8.231, 7.052, 17.266], [7.416, 3.549, 21.357], [2.955, 7.39, 17.487], [4.752, 1.796, 22.461], [5.129, 1.034, 17.19], [6.006, 1.803, 20.878], [7.37, 3.672, 19.244], [0.795, 7.048, 22.838], [6.006, 8.792, 20.872], [2.167, 3.546, 21.356], [2.168, 0.045, 21.358], [8.486, 0.185, 17.954], [9.982, 5.568, 14.057], [4.43, 2.541, 13.765], [6.557, 0.966, 15.845], [6.62, 2.09, 14.417], [7.142, 0.28, 12.637], [9.274, 4.153, 12.342], [4.599, 6.869, 18.62], [5.97, 5.155, 15.345], [1.11, 2.541, 11.901], [0.034, 8.601, 15.363], [1.51, 8.757, 17.077], [2.494, 1.171, 17.165], [6.981, 5.284, 17.114], [7.992, 8.552, 9.709], [4.69, 8.294, 12.512]]}, "notes_on_the_results": {"known_limit": "Where our DFT code holds a lanthanide's 4f shell in the core, it uses pslibrary's PAW files with an added f projector. That projector was set by agreement with VASP, so a repeat in VASP isn't wholly independent. "}, "run_times": ["melt and quench of 2 cells with the learned potential PET-MAD, 64 runs (160 atoms): 2,082 to 7,195 s each on 4 vCPUs (AMD EPYC, Intel Xeon).", "r²SCAN relaxation in our DFT code, 128 runs (160 atoms): 103 to 866 s each on 16 vCPUs (AMD EPYC, Intel Xeon).", "HSE06 single point in our DFT code, 4 runs (160 atoms): 633 to 886 s each on 16 vCPUs (AMD EPYC, Intel Xeon)."]}